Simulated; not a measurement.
{"formula": "MgFeGaO4", "space_group": "Imma", "property": "refractive index and optical absorption", "method": {"name": "r²SCAN+U by independent particles, moved to HSE06's gap, without excitons, local fields, phonons or spin–orbit coupling", "program": "dft", "known_error": "We have no test on magnets, and in our tests on 54 other crystals with direct gaps over 1.2 eV, it missed the refractive index measured below the gap by 3% on average."}, "notes": ["In a magnet one shift for all transitions is crude, and those within an ion's own shell, which colour many such crystals, are missing.", "The onsets share the error of HSE06's gap. In our tests on 44 magnetic insulators of 3d metals, HSE06 missed the measured gap, mostly an edge of absorption, by 0.7 eV on average, and was usually too wide.", "The remaining notes are on the crystal's structure and ground state.", "In our tests on oxides, the gap in r²SCAN with a U missed measured ones by 0.5 eV on average, and was about as often too wide as too narrow.", "r²SCAN+U can choose the wrong magnetic order, or give one to a crystal that really has none."], "structure": {"cell": {"a": 5.948, "b": 5.929, "c": 8.426}, "sites": [["Mg", "4e", 0, 0.25, 0.6259], ["Fe", "4c", 0.25, 0.25, 0.25], ["Ga", "4a", 0, 0, 0], ["O", "8h", 0, 0.0182, 0.2367], ["O", "8i", 0.226, 0.25, 0.0084]], "relaxed_in": "r²SCAN+U (U = 2.5 eV on Fe)", "starting_structure": "a calculated one, made by putting other elements into a structure from the Materials Project or the Crystallography Open Database and relaxing it with the learned potential PET-OMat"}, "values": {"refractive_index_at_long_wavelengths": 1.93, "electronic_permittivity": 3.72, "refractive_index_at_589_nm": 1.98, "refractive_index_at_589_nm_by_polarisation": {"along a": 2.0, "along b": 1.95, "along c": 1.98}, "birefringence_at_long_wavelengths": 0.046, "birefringence_at_589_nm": 0.059, "abbe_number": 26, "onset_of_direct_absorption_at_1_per_μm_eV": 3.93, "onset_above_band_gap_eV": 0.8, "onset_of_direct_absorption_at_10_per_μm_eV": 4.27, "direct_absorption_at_589_nm_per_μm": 0, "efficiency_of_an_ideal_solar_cell_0.5_μm_thick_by_direct_absorption_percent": 0.4}, "ground_state": {"method": "r²SCAN+U", "program": "dft", "energy_above_hull_meV_per_atom": 38, "magnetic_order": "antiferromagnetic"}, "notes_on_the_results": {"notes": ["Every transition is moved up by 1.00 eV, which makes the least direct gap 3.13 eV, as in HSE06. That is also its band gap.", "The transition across r²SCAN+U's least direct gap is forbidden or nearly so: its Kane energy 2|p|²/m is under 0.01 eV. The first transition at that point whose mean Kane energy is 1 eV or more lies 2.68 eV higher.", "Direct absorption that is under 1 per μm, but can still matter in a thick piece, begins at the least direct gap of 3.13 eV.", "The polarisations' onsets lie close together: their spread, from where one reaches 1 per μm to where all do, is 0.03 eV.", "Up to 10 eV, the mean ε₂, smoothed, has peaks of 3.1 at 5.1 eV and 4.2 at 6.2 eV.", "Sunlight (AM1.5G) offers 1.3 mA/cm² above the band gap of 3.12 eV, of which a film 500 nm thick on a mirror, with no reflection at its front, absorbs 0.1. With only the radiative loss of a perfect absorber with that gap, a film's efficiency would be 0.4%."]}, "run_times": {"this_property": ["HSE06 single point with band energies (28 atoms, 24 k-points, bands at 3 k-points, spin-polarised): 61 s on 16 vCPUs (AMD EPYC).", "r²SCAN+U single point with independent-particle optics, 2 runs (28 atoms, 150 k-points, spin-polarised): 49 s (1 k-point for the optics, 58 empty bands) and 15 min (91 empty bands) on 16 vCPUs (AMD EPYC).", "Together these used 4.5 vCPU-hours."]}}